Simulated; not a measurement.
{"formula": "Ba2La(CO3)3F", "space_group": "P2_1/m", "property": "surface energy and band edges", "of": {"face": "(0 0 1)", "termination": "BaF, with 2 O at 0.40 Å beneath it as cut"}, "method": {"name": "r²SCAN on a slab, with HSE06 for the band edges that are marked so", "program": "dft", "known_error": "In our tests on ten faces, ionisation energies were on average 0.4 eV off in HSE06 and 0.8 in r²SCAN, and up to 1.1 and 1.7 too low (MgO), and seven faces' affinities 0.3 and 0.4 eV off on average, and up to 0.9 and 1.2; the surface energy is untested."}, "notes": ["The cut breaks 11.7 Ba–O (2.80 Å) and 5.9 Ba–F (2.72 Å) bonds per nm², for the two new faces together.", "The slab is bare and stoichiometric. A learned potential (PET-OMat) chose its cut and starting positions, from which r²SCAN relaxed it, with its middle held. A reconstruction may have been missed.", "The remaining notes are on the crystal's structure and ground state.", "The gap in r²SCAN is typically 20 to 30% too narrow, by our tests."], "values": {"surface_energy_J_per_m2": 0.52, "ionisation_energy_eV": 4.78, "electron_affinity_eV": -0.03, "ionisation_energy_hse06_eV": 5.66, "electron_affinity_hse06_eV": -0.94, "tensile_surface_stress_averaged_over_directions_N_per_m": 0.0, "outer_atoms_move_out_from_slab_middle_A": {"Ba": -0.26, "F": -0.11}}, "structure": {"cell": {"a": 6.656, "b": 5.118, "c": 13.144, "beta": 102.64}, "sites": [["Ba", "2e", 0.2152, 0.25, 0.4251], ["Ba", "2e", 0.2742, 0.25, 0.0835], ["La", "2e", 0.2262, 0.25, 0.7384], ["C", "2e", 0.6681, 0.25, 0.372], ["C", "2e", 0.7459, 0.25, 0.0718], ["C", "2e", 0.7856, 0.25, 0.7734], ["O", "2e", 0.611, 0.25, 0.799], ["O", "2e", 0.8083, 0.25, 0.3171], ["O", "2e", 0.8664, 0.25, 0.0086], ["O", "4f", 0.1221, 0.5338, 0.2375], ["O", "4f", 0.3215, 0.5322, 0.8989], ["O", "4f", 0.4016, 0.5309, 0.6039], ["F", "2e", 0.9814, 0.25, 0.5711]], "relaxed_in": "r²SCAN", "starting_structure": "a calculated one from the Materials Project", "slab": {"atoms": 64, "thickness_A": 25.7, "surface_cell": {"a": 5.12, "b": 6.66, "gamma": 90.0}}}, "ground_state": {"method": "r²SCAN", "program": "dft", "energy_above_hull_meV_per_atom": 0, "magnetic_order": "none"}, "notes_on_the_results": {"notes": ["Another cut of this face gives 0.6 J/m²."]}, "run_times": {"this_property": ["The learned potential PET-OMat, first guess at the structure, which DFT may not use (32 atoms): 10 s on 4 vCPUs (Intel Xeon).", "The learned potential PET-OMat, screening and relaxations of candidate slabs, 4 runs: from 2.0 min (at most 128 atoms, 1 face) to 18 min (at most 128 atoms, 13 faces) on 16 vCPUs, summing to 35 min.", "r²SCAN relaxation in a fixed cell, 10 runs (cell with vacuum): from 13 s (32 atoms, 12 k-points, 5 steps) to 3.1 min (192 atoms, 3 k-points, 6 steps) on 16 vCPUs, summing to 12 min.", "r²SCAN single point, 11 runs (cell with vacuum): from 24 s (64 atoms, 16 k-points) to 2.1 min (192 atoms, 4 k-points) on 16 vCPUs, summing to 9.6 min.", "r²SCAN single point, 7 runs: from 14 s (32 atoms, 32 k-points) to 59 s (32 atoms, 16 k-points, cell with vacuum) on 4 vCPUs (Intel Xeon), summing to 3.7 min.", "r²SCAN single point with band energies, 5 runs (cell with vacuum): from 55 s (64 atoms, 16 k-points, bands at 22 k-points) to 4.0 min (192 atoms, 4 k-points, bands at 11 k-points) on 16 vCPUs (Intel Xeon), summing to 11 min.", "r²SCAN single point with band energies, 2 runs (32 atoms, bands at 1 k-point): 19 s (12 k-points) and 22 s (18 k-points) on 4 vCPUs (Intel Xeon).", "HSE06 single point with band energies (32 atoms, 12 k-points, bands at 3 k-points): 25 s on 16 vCPUs (AMD EPYC).", "HSE06 single point, 5 runs (cell with vacuum): from 29 s (32 atoms, 6 k-points) to 2.6 min (128 atoms, 2 k-points) on 16 vCPUs (Intel Xeon), summing to 7.2 min.", "Together these used 21 vCPU-hours.", "These runs were for 5 cuts of its faces together."]}}